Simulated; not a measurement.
{"property": "formation energy and charge levels of a defect in a 2D semiconductor or insulator", "host": "monolayer WSSe (Janus 2H)", "formula": "WSSe", "defect": "Fe on a site of W", "symbol": "Fe_W", "series": ["Atoms on a site of W, in monolayer WSSe, with what is put in changing", "Monolayers with Fe on the site of a cation, with the host changing"], "method": "Plane-wave PAW DFT in our DFT code, on a free-standing monolayer that repeats only in its plane, with no symmetry and no vibrations. r²SCAN+rVV10 made 74 rough relaxations in a cell of 48 sites at one k-point, from different sites, remade bonds, random moves and net spins, and from the lowest neutral shapes among 120 relaxations in a learned potential. The search had no starts from the learned potential PET-MAD. In 3,051 other cases its starts gave a neutral form over 0.1 eV (4% of a typical gap) below the other first starts' in 1.0%, and such a form of another defect in 2.4%. That test covered only neutral states. r²SCAN+rVV10 relaxed the lowest few at each charge in the main cell of 108 sites at Γ, and HSE06, which has no dispersion here, relaxed the lowest few of those, and each charge's shape at the next. r²SCAN+rVV10 also tried HSE06's lowest. rev-vdW-DF2 relaxed only r²SCAN+rVV10's lowest, or failing that HSE06's. Each of these three functionals has its own lattice, which is held. Forces were brought under 0.025 eV/Å. The charges from −2 to +2 were tried. The screened hybrid is a single point on HSE06's structure. It is r²SCAN with a share of exact exchange that follows the sheet's calculated screening, from 7% at short range to 100% at long range. Spin–orbit coupling is only in the values that name it, which are single points with any moment along the normal. Each listed charge's lowest state in the main cell was tested by our DFT code's search for lower electronic states. A charged cell is corrected to a lone defect by our own form of the dielectric-slab correction (after Komsa and others, Phys. Rev. X 4, 031044), with r²SCAN+rVV10's static polarisabilities and the far atoms' potentials.", "lab_check_and_known_error": "This kind missed its lab check for levels, sites and ionisation energies, and passed it for the type of doping. The levels were measured by tunnelling in Mo and W dichalcogenides on substrates, while these sheets are free, and are themselves uncertain by 0.1 to 0.35 eV. With spin–orbit shifts added, HSE06's one-electron levels missed 21 measured depths by 0.30 eV on average (14% of the gap, against a mark of 10%), mostly by being shallower, and ordered 87% of clearly different pairs rightly. Its charge transition levels missed 12 by 0.29 eV (15%), the screened hybrid's by 0.27 (14%), and both ordered only 55% rightly. HSE06 had the measured type of doping in 24 of 26 cases, and the site, shape or spin in 10 of 14, some of them measured on thicker crystals, and two hosts' ionisation energies missed by 3% on average. Before doubtful measurements were set aside those were 25 of 29, 10 of 15 and, for three hosts, 6%. No formation energy was checked against a measurement. In r²SCAN+rVV10, and mostly in Mo and W dichalcogenides, a cell about twice as large moved formation energies and levels by 0.02 eV on average (under 1% of the mean energy or gap), though a shallow carrier's can move by 0.2. In that functional VASP repeated 49 formation energies to 0.02 eV on average (0.7% of their mean size), and 99 levels to under 0.01 eV (0.3% of the gap). In 59 cases from across this kind, a search with three times the starts found an HSE06 state that was over 0.1 eV lower (4% of a typical gap) at 10 of 195 charges, by up to 0.85 eV, though at none in a Mo or W dichalcogenide.", "definitions": "A defect counts as named while its guests stay near their sites and no other atom leaves its own by most of a bond. Other defects of the same atoms, such as swaps, weren't searched in full. Charge transition levels are thermodynamic, between the lowest shapes and spins found at each charge, and include the weakly screened energy of charging a sheet in vacuum. Of the band gaps, only the screened hybrid's and G₀W₀'s have that energy too, so a level just beyond another method's edge (a negative depth) can be inside a free sheet's gap. The screened hybrid's depths can be a few tenths of an eV too large, as its gap is mostly wider than G₀W₀'s and lacks spin–orbit coupling. A substrate or a dielectric would narrow the gap, and make donors and acceptors shallower. A carrier spreads over the cell if its mean weight on the outer half of the atoms is over 60% of that on all. A charge that is only such a carrier isn't counted, and a method that doesn't hold a charge has no value for its levels. A defect that is positive at mid-gap acts as a donor, and one that is negative as an acceptor, while a neutral one may still be a deep trap. There two charges are given where a level lies within 0.1 eV, and a neutral defect's spread carrier counts as given up. The screening length is 2π times the in-plane polarisability. One-electron levels are Kohn–Sham eigenvalues above that method's valence band, aligned by the far atoms with no charge correction. They're among the ten bands on either side of the last filled one, less those that spread over the cell. Without spin or spin–orbit coupling each holds two electrons. HSE06's solid reservoirs have r²SCAN+rVV10's cells, which are scaled to its own minimum unless they hold layers, chains or molecules. In a limit that is rich in one of the host's elements, the monolayer sets the other's, and no further compound is considered. A method in which the monolayer is unstable against its elements has no such limits. Heights count from the bent sheet, and nearest atoms are in Å from the defect's middle, with z along the normal. Moments are Hirshfeld's. A small v is a vacancy.", "notes": ["The functionals differ over magnetic metals, and HSE06 suits them least, so formation energies from metallic Fe are less sure, though the levels don't rest on that. In HSE06, r²SCAN+rVV10 and rev-vdW-DF2 that metal has 2.9, 2.6 and 2.1 μB, and a cohesion of 3.3, 4.9 and 5.0 eV an atom.", "Fe_W(+1) has opposed moments in HSE06, which favours them, so it may be a broken-symmetry stand-in for the true spin state. Its largest moment is 2.9 μB there, and 2.2 in r²SCAN+rVV10.", "Fe_W(+1) ended with other moments in rev-vdW-DF2 than it started with.", "Fe_W(0) has opposed moments in HSE06, which favours them, so it may be a broken-symmetry stand-in for the true spin state. Its largest moment is 3.5 μB there, and 3.1 in r²SCAN+rVV10.", "Fe_W(0) ended with other moments in rev-vdW-DF2 than it started with.", "Fe_W(-1) ended with other moments in rev-vdW-DF2 than it started with.", "Fe_W(-2) ended with other moments in rev-vdW-DF2 than it started with.", "In HSE06 the level to the charge +2 lies well inside the valence band, and isn't listed.", "In HSE06 the charge +1 is stable over less than 0.15 eV, which is within the method's error.", "In the screened hybrid the charge -2 is stable over less than 0.15 eV, which is within the method's error."], "host_values": {"vacuum": "Energies count from the mean of the two faces' vacuum levels. In HSE06 that of the S face, at positive z, lies 0.74 eV above the Se face's.", "lattice_constants_Å": {"HSE06": [3.222], "r²SCAN+rVV10": [3.234], "rev-vdW-DF2": [3.238]}, "bonds_in_HSE06_Å": {"W–S": [2.41], "W–Se": [2.52]}, "band_gap_eV": {"HSE06": 2.24, "screened hybrid": 2.76, "r²SCAN+rVV10": 1.85, "rev-vdW-DF2": 1.74, "r²SCAN+rVV10 with spin–orbit coupling": 1.58, "G₀W₀ from r²SCAN, on HSE06's structure": 2.54}, "valence_band_from_the_vacuum_eV": {"HSE06": -5.82, "screened hybrid": -6.12, "r²SCAN+rVV10": -5.67, "rev-vdW-DF2": -5.64, "r²SCAN+rVV10 with spin–orbit coupling": -5.43}, "static_screening_length_in_r²SCAN+rVV10_Å": 41.2, "formation_energy_eV_per_formula_unit": {"HSE06": -2.31, "r²SCAN+rVV10": -2.05, "rev-vdW-DF2": -1.95}}, "formation_energy_when_neutral_eV": {"from bcc Fe and bcc W": {"HSE06": 2.98, "r²SCAN+rVV10": 2.92, "rev-vdW-DF2": 2.56}}, "charge_with_the_Fermi_level_at_mid_gap": {"HSE06": "0", "screened hybrid": "0", "r²SCAN+rVV10": "0", "rev-vdW-DF2": "0"}, "charges_stable_within_the_gap": {"HSE06": [1, 0, -1], "screened hybrid": [1, 0, -1, -2]}, "charge_transition_levels": [{"transition": "(+1/0)", "from_the_vacuum_eV": {"HSE06": -5.77, "screened hybrid": -5.59, "r²SCAN+rVV10": -5.42, "rev-vdW-DF2": -5.25, "r²SCAN+rVV10 with spin–orbit coupling": -5.4}, "above_the_valence_band_eV": {"HSE06": 0.04, "screened hybrid": 0.53, "r²SCAN+rVV10": 0.25, "rev-vdW-DF2": 0.39, "r²SCAN+rVV10 with spin–orbit coupling": 0.02}, "below_the_conduction_band_eV": {"HSE06": 2.2, "screened hybrid": 2.24, "r²SCAN+rVV10": 1.6, "rev-vdW-DF2": 1.35, "r²SCAN+rVV10 with spin–orbit coupling": 1.56}}, {"transition": "(0/-1)", "from_the_vacuum_eV": {"HSE06": -4.43, "screened hybrid": -4.43, "r²SCAN+rVV10": -4.42, "rev-vdW-DF2": -4.29, "r²SCAN+rVV10 with spin–orbit coupling": -4.42}, "above_the_valence_band_eV": {"HSE06": 1.39, "screened hybrid": 1.69, "r²SCAN+rVV10": 1.25, "rev-vdW-DF2": 1.34, "r²SCAN+rVV10 with spin–orbit coupling": 1.01}, "below_the_conduction_band_eV": {"HSE06": 0.85, "screened hybrid": 1.08, "r²SCAN+rVV10": 0.61, "rev-vdW-DF2": 0.4, "r²SCAN+rVV10 with spin–orbit coupling": 0.57}}, {"transition": "(-1/-2)", "from_the_vacuum_eV": {"HSE06": -3.49, "screened hybrid": -3.48, "r²SCAN+rVV10": -3.47, "rev-vdW-DF2": -3.29, "r²SCAN+rVV10 with spin–orbit coupling": -3.46}, "above_the_valence_band_eV": {"HSE06": 2.33, "screened hybrid": 2.63, "r²SCAN+rVV10": 2.19, "rev-vdW-DF2": 2.35, "r²SCAN+rVV10 with spin–orbit coupling": 1.96}, "below_the_conduction_band_eV": {"HSE06": -0.09, "screened hybrid": 0.13, "r²SCAN+rVV10": -0.34, "rev-vdW-DF2": -0.61, "r²SCAN+rVV10 with spin–orbit coupling": -0.39}}], "agreement_of_the_methods": "HSE06, r²SCAN+rVV10 and rev-vdW-DF2 agree on the sign of the formation energy from the elements, and span 0.42 eV, or 14% of the largest. HSE06, screened hybrid, r²SCAN+rVV10 and rev-vdW-DF2 agree on its charge at mid-gap. From the vacuum, the 4 functionals' (+1/0) levels span 0.52 eV, or 23% of HSE06's gap. From the vacuum, the 4 functionals' (0/-1) levels span 0.14 eV, or 6% of HSE06's gap. From the vacuum, the 4 functionals' (-1/-2) levels span 0.20 eV, or 9% of HSE06's gap.", "states": [{"charge": 1, "method": "HSE06", "net_spin_μB": 1, "structure": "One Fe lies 0.08 Å sideways from a site of W, with 3 S at 2.34 (×2) and 2.48 Å, 3 Se at 2.45 (×2) and 2.60 Å and 6 W at 3.21 (×2), 3.24 (×2) and 3.33 (×2) Å.", "largest_moments_μB": ["Fe 2.94", "W -0.25", "W -0.25", "W -0.25", "W -0.24", "W -0.22", "W -0.22"], "Bader_charges_e": ["Fe +0.93"], "one_electron_levels_in_the_gap_eV": {"HSE06": ["0.01: up, filled, 46% on Se, 30% on S, 14% on W, 10% on Fe", "0.82: up, empty, 42% on Se, 32% on S, 19% on Fe, 8% on W", "1.05: up, empty, 57% on W, 20% on S, 18% on Se, 5% on Fe", "1.11: up, empty, 58% on W, 19% on Se, 18% on S", "1.29: up, empty, 61% on W, 19% on S, 16% on Se", "1.78: down, empty, 45% on Fe, 36% on W, 11% on Se, 9% on S", "2.04: down, empty, 76% on W, 11% on S, 11% on Se", "2.21: down, empty, 41% on W, 33% on Fe, 16% on Se, 11% on S", "2.24: down, empty, 38% on Fe, 30% on W, 21% on Se, 11% on S"], "r²SCAN+rVV10 with spin–orbit coupling": ["0.05: filled", "0.48: empty", "0.62: empty", "0.66 (×2): empty", "0.94: empty", "1.17: empty", "1.25: empty"]}, "charge_correction_eV": 0.74, "nearest_atoms": ["Fe 0.00 0.00 0.13", "S 1.59 -0.87 1.60", "S -1.60 -0.87 1.60", "S 0.00 1.98 1.62", "Se 1.58 -0.86 -1.54", "Se -1.58 -0.86 -1.54", "Se 0.00 1.97 -1.57", "W 1.64 -2.76 0.12", "W -1.64 -2.76 0.12", "W 3.24 0.06 0.11", "W -3.24 0.05 0.12", "W -1.60 2.92 0.11", "W 1.60 2.92 0.11"], "next_states_found": [{"higher_by_eV": {"HSE06": 0.28}, "net_spin_μB": 1, "structure": "One Fe lies 0.11 Å sideways from a site of W, with 3 S at 2.31 and 2.34 (×2) Å, 3 Se at 2.40 and 2.44 (×2) Å and 6 W at 3.18 (×2), 3.24 (×2) and 3.37 (×2) Å. Its moments are opposed (a broken-symmetry state), so this isn't a true gap between multiplets."}, {"higher_by_eV": {"HSE06": 0.38}, "net_spin_μB": 3, "structure": "One Fe lies 0.05 Å along the normal and 0.22 Å sideways from a site of W, with 3 S at 2.31, 2.34 and 2.50 Å, 3 Se at 2.42, 2.45 and 2.66 Å and 6 W at 3.08, 3.12, 3.19, 3.32, 3.44 and 3.52 Å."}]}, {"charge": 0, "method": "HSE06", "net_spin_μB": 2, "structure": "One Fe lies on a site of W, with 3 S at 2.43 Å, 3 Se at 2.56 Å and 6 W at 3.26 Å.", "largest_moments_μB": ["Fe 3.45", "W -0.28", "W -0.28", "W -0.28", "W -0.28", "W -0.28", "W -0.28"], "Bader_charges_e": ["Fe +1.08"], "one_electron_levels_in_the_gap_eV": {"HSE06": ["0.14 (×2): up, filled, 47% on Se, 31% on S, 12% on W, 10% on Fe", "1.27 (×2): up, empty, 58% on W, 19% on S, 19% on Se", "1.53: up, empty, 62% on W, 19% on S, 16% on Se", "0.03: down, filled, 47% on W, 25% on S, 16% on Fe, 12% on Se"], "r²SCAN+rVV10 with spin–orbit coupling": ["0.24 (×2): filled", "0.65: empty", "0.78: empty", "0.89: empty", "1.49: empty"]}, "nearest_atoms": ["Fe 0.00 0.00 0.15", "S -1.66 -0.96 1.63", "S 0.00 1.92 1.63", "S 1.66 -0.96 1.63", "Se 0.00 1.89 -1.58", "Se -1.64 -0.95 -1.57", "Se 1.64 -0.95 -1.58", "W 1.60 2.84 0.11", "W -3.26 -0.03 0.11", "W -1.66 -2.81 0.11", "W -1.60 2.84 0.11", "W 1.66 -2.81 0.11", "W 3.26 -0.03 0.11"], "next_states_found": [{"higher_by_eV": {"HSE06": 0.34}, "net_spin_μB": 4, "structure": "One Fe lies 0.07 Å along the normal and 0.17 Å sideways from a site of W, with 3 S at 2.37 and 2.46 (×2) Å, 3 Se at 2.51 and 2.60 (×2) Å and 6 W at 3.14 (×2), 3.25 (×2) and 3.45 (×2) Å."}]}, {"charge": -1, "method": "HSE06", "net_spin_μB": 3, "structure": "One Fe lies 0.07 Å sideways from a site of W, with 3 S at 2.43 Å, 3 Se at 2.55 Å and 6 W at 3.22 (×2), 3.25 (×2) and 3.32 (×2) Å.", "largest_moments_μB": ["Fe 3.50", "W -0.30", "W -0.30", "W -0.23", "W -0.23", "Se 0.09", "Se 0.08"], "Bader_charges_e": ["Fe +1.11"], "one_electron_levels_in_the_gap_eV": {"HSE06": ["0.26: up, filled, 46% on Se, 32% on S, 11% on Fe, 11% on W", "0.36: up, filled, 48% on Se, 32% on S, 10% on Fe, 9% on W", "0.77: up, filled, 58% on W, 20% on Se, 18% on S", "1.49: up, empty, 56% on W, 20% on S, 20% on Se", "1.57: up, empty, 61% on W, 19% on S, 16% on Se", "0.15 (×2): down, filled, 58% on W, 16% on S, 16% on Se, 10% on Fe", "0.38: down, filled, 51% on W, 19% on S, 17% on Fe, 13% on Se"], "r²SCAN+rVV10 with spin–orbit coupling": ["0.05: filled", "0.20: filled", "0.41 (×2): filled", "0.59: filled", "0.94: empty", "0.99: empty"]}, "charge_correction_eV": 0.79, "nearest_atoms": ["Fe 0.00 0.00 0.13", "S 0.00 1.90 1.64", "S 1.63 -1.02 1.61", "S -1.63 -1.02 1.61", "Se -1.61 -1.00 -1.58", "Se 1.61 -1.01 -1.58", "Se 0.00 1.88 -1.59", "W 1.60 2.80 0.11", "W -1.60 2.80 0.11", "W -3.25 -0.12 0.11", "W 3.24 -0.12 0.11", "W 1.60 -2.91 0.10", "W -1.60 -2.91 0.10"], "next_states_found": [{"higher_by_eV": {"HSE06": 0.34}, "net_spin_μB": 5, "structure": "One Fe lies 0.07 Å along the normal and 0.14 Å sideways from a site of W, with 3 S at 2.36 and 2.46 (×2) Å, 3 Se at 2.51, 2.59 and 2.62 Å and 6 W at 3.13, 3.20, 3.23, 3.29 and 3.42 (×2) Å."}]}, {"charge": -2, "method": "HSE06", "net_spin_μB": 4, "structure": "One Fe lies 0.05 Å sideways from a site of W, with 3 S at 2.42 (×2) and 2.43 Å, 3 Se at 2.55 Å and 6 W at 3.22 (×2) and 3.29 (×4) Å.", "largest_moments_μB": ["Fe 3.58", "W -0.26", "W -0.26", "Se 0.14", "S 0.11", "W 0.10", "W 0.10"], "Bader_charges_e": ["Fe +1.14"], "one_electron_levels_in_the_gap_eV": {"HSE06": ["0.44: up, filled, 45% on Se, 34% on S, 11% on Fe, 10% on W", "0.54: up, filled, 47% on Se, 33% on S, 11% on Fe, 9% on W", "0.91: up, filled, 56% on W, 22% on Se, 18% on S", "1.01: up, filled, 58% on W, 19% on S, 19% on Se", "1.69: up, empty, 58% on W, 20% on S, 18% on Se", "0.33: down, filled, 52% on W, 18% on Se, 17% on S, 13% on Fe", "0.45: down, filled, 57% on W, 16% on Se, 15% on S, 13% on Fe", "0.63: down, filled, 47% on W, 20% on Fe, 20% on S, 13% on Se"], "r²SCAN+rVV10 with spin–orbit coupling": ["0.01: filled", "0.29: filled", "0.43: filled", "0.57: filled", "0.61: filled", "0.73: filled", "0.86: filled", "1.12: empty"]}, "charge_correction_eV": 3.12, "nearest_atoms": ["Fe 0.00 0.00 0.14", "S 1.66 -0.96 1.60", "S 0.06 1.92 1.62", "S -1.63 -1.01 1.62", "Se 1.63 -0.94 -1.58", "Se -1.60 -0.99 -1.58", "Se 0.06 1.89 -1.58", "W -3.22 -0.09 0.11", "W -1.53 2.84 0.11", "W 3.29 -0.01 0.10", "W 1.65 -2.85 0.10", "W 1.70 2.82 0.10", "W -1.60 -2.88 0.10"], "next_states_found": [{"higher_by_eV": {"HSE06": 0.32}, "net_spin_μB": 6, "structure": "One Fe lies 0.08 Å along the normal and 0.13 Å sideways from a site of W, with 3 S at 2.35 and 2.45 (×2) Å, 3 Se at 2.50 and 2.61 (×2) Å and 6 W at 3.16 (×2), 3.28 (×2) and 3.42 (×2) Å."}]}], "lowest_neutral_shapes_of_the_search": [{"method": "r²SCAN+rVV10, roughly, in the small cell", "above_the_lowest_eV": 0.0, "net_spin_μB": 2, "structure": "One Fe lies on a site of W, with 3 S at 2.41 (×2) and 2.44 Å, 3 Se at 2.54 and 2.56 (×2) Å and 6 W at 3.25 Å."}, {"method": "r²SCAN+rVV10, roughly, in the small cell", "above_the_lowest_eV": 0.23, "net_spin_μB": 0, "structure": "One Fe lies 0.25 Å sideways from a site of W, with 3 S at 2.24 and 2.32 (×2) Å, 3 Se at 2.34 and 2.44 (×2) Å and 4 W at 3.04 (×2) and 3.23 (×2) Å."}], "run_times": ["r²SCAN+rVV10 single point in our DFT code (48 atoms): 16 s on 4 vCPUs (AMD EPYC).", "r²SCAN+rVV10 rough relaxations of the search, up to eight in turn, in our DFT code, 19 runs (48 atoms): 58 to 1,619 s each on 4 vCPUs (AMD EPYC 9755).", "relaxations with a learned potential, and not DFT (48 atoms): 2 s on one shared H100.", "r²SCAN+rVV10 single point in our DFT code, 7 runs (108 atoms): 44 to 291 s each on 16 vCPUs (AMD EPYC, AMD EPYC 9755, Intel Xeon 6975P-C, Intel Xeon Platinum 8259CL).", "r²SCAN+rVV10 relaxation in our DFT code, 14 runs (108 atoms): 80 to 510 s each on 16 vCPUs (AMD EPYC 9755, Intel Xeon 6975P-C).", "HSE06 single point in our DFT code (108 atoms): 14 s on one H200.", "HSE06 relaxation in our DFT code, 13 runs (108 atoms): 13 to 53 s each on one H100.", "HSE06 search for a lower electronic state in our DFT code, 5 runs (108 atoms): 43 to 75 s each on one H100.", "r²SCAN+rVV10 search for a lower electronic state in our DFT code, 6 runs (108 atoms): 529 to 1,247 s each on 16 vCPUs (AMD EPYC 9755).", "screened hybrid single point in our DFT code (108 atoms): 29 s on one H200.", "screened hybrid single point with a search for a lower electronic state in our DFT code, 5 runs (108 atoms): 124 to 140 s each on one H100.", "rev-vdW-DF2 single point in our DFT code (108 atoms): 26 s on 16 vCPUs (AMD EPYC).", "rev-vdW-DF2 relaxation with a search for a lower electronic state in our DFT code, 5 runs (108 atoms): 114 to 557 s each on 16 vCPUs (AMD EPYC 9755, Intel Xeon 6975P-C).", "r²SCAN+rVV10 spin–orbit single point in our DFT code (108 atoms): 13 s on one H200.", "r²SCAN+rVV10 spin–orbit single point with a search for a lower electronic state in our DFT code, 5 runs (108 atoms): 28 to 47 s each on one H100."]}